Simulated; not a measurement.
{"material": "amorphous SiO₂/largely crystalline HfO₂ with an oxide layer of 75% Mg and 25% B", "family": "dipole layers between amorphous silica and largely crystalline hafnia", "design": {"dopant": "Mg", "codopant": "B", "share": 25}, "added_cations_1e14_per_cm2": {"B": 1.81, "Mg": 5.44}, "method": "Learned potentials made this structure. NEP89 quenched the two films, and PET-MAD relaxed them, and then, with every mass set to 25 u, melted the middle of the stack at 5000 K, held it at 3200 K for 4.5 ps, cooled it to 1400 K in 9 ps and then to 100 K, and relaxed it. r²SCAN at 500 eV (PAW, Γ point, dipole correction) then relaxed it for up to 12 steps, towards 0.12 eV/Å. Atoms tagged 0 stayed where the potentials put them, and those tagged 2 moved as one body. The undoped stacks' and crystalline oxides' values were calculated beforehand in the DFT code, with the same PAW files. A threshold shift is the vacuum step of a blank, which is the same stack with a layer of HfO₂, less this stack's.", "check_against_measurements": "This method missed its check: for six elements, differences between mean shifts were 0.32 V off, where 0.25 was allowed and predicting no change gives 0.44. That supports a large change's direction, and not its size. The other quantities are unchecked.", "limits": "There is no silicon channel, gate metal or fixed charge, and the layer was put at the interface by hand. The potentials have no explicit long-range electrostatics. PET-MAD's energies favour large dipoles more than r²SCAN's do, so it probably exaggerates differences between layers. The slab's free faces can set its gap. The melt's height is fixed by an assumed volume for each oxide, which the added thickness mostly repeats.", "note": "This is one small glass. Its step scatters from glass to glass by 0.6 to 1.2 V, depending on the layer, so only the mean of many is a prediction. A state's shares are as the DFT code divides it among the atoms, and another division would give other shares.", "zero_of_the_shifts": "The blank only adds HfO₂ to HfO₂, which should shift nothing, yet its vacuum step lies 0.26 ± 0.05 V from that of the stack with no layer, for an unknown cause. So the zero of these shifts is unsure by about that much, and those from the blank were mostly more negative than the measured ones. This layer's mean shift is negative from the blank and positive from the stack with no layer, so the calculation doesn't show which way it moves a threshold.", "threshold_shift_of_all_cells_V": {"mean": -0.248, "standard_error": 0.075, "cells": 127, "mean_from_the_stack_with_no_layer": 0.017}, "r2SCAN": {"vacuum_step_hafnia_less_silica_eV": -0.345, "slab_gap_eV": 4.283, "highest_filled_state_shares": {"Si": 0.0, "O": 0.96, "Hf": 0.04, "Mg": 0.0, "B": 0.0}, "lowest_empty_state_shares": {"Si": 0.21, "O": 0.64, "Hf": 0.04, "Mg": 0.1, "B": 0.01}, "threshold_shift_V": -1.747, "largest_force_left_eV_per_angstrom": 0.113, "dopants": {"B": {"effective_coordination_number": 2.86, "oxygen_bond_angstrom": 1.371, "share_of_its_oxygens_on_Si": 0.17, "share_of_its_oxygens_on_Hf": 0.5}, "Mg": {"effective_coordination_number": 4.23, "oxygen_bond_angstrom": 2.055, "share_of_its_oxygens_on_Si": 0.27, "share_of_its_oxygens_on_Hf": 0.73}}, "Si_O_Si_bridges": 45, "oxygens_on_one_Si": 6, "O_O_bonds": 0}, "structure_from_the_learned_potentials": {"cell_angstrom": [10.5, 10.5, 28.0], "elements": "Si O Si Si Si O O O O Si O O Si O O O O O Si O O Si O O Si Si O Si O Si O O O O Si O O Si O Si O O O Si Si O Si Si Si O Si O O O Si O O O O O O O O Si O O O O O Si O O O Hf Hf Hf Hf Hf Hf O Hf O Hf O O O O O Hf Hf O O O O Hf O O O Hf O O O O O Hf O O O O Hf Hf Hf Hf O O O O O O O O Hf O Hf O O O Hf O O O O Hf O O O O Hf O Hf O O Hf O O Mg O O O O Mg Mg O B O O O Mg B Mg Mg", "tags": "11110110001110111110001100100110001001000111100100111100011001000011011112122121111121212221122221111212121121221211221111211221112211222222122211111111111111111", "positions_angstrom": [[9.501, 8.291, 11.916], [7.968, 8.756, 12.297], [6.57, 8.143, 11.704], [2.311, 7.301, 9.443], [8.864, 7.868, 6.254], [10.284, 2.115, 11.834], [1.808, 6.13, 10.5], [5.533, 2.681, 6.591], [7.373, 4.471, 5.951], [2.384, 2.802, 8.807], [2.862, 10.492, 12.135], [9.244, 3.923, 10.186], [5.366, 5.303, 11.639], [10.433, 10.126, 8.482], [4.762, 10.234, 10.302], [9.036, 1.377, 9.69], [9.364, 7.799, 10.342], [3.33, 1.762, 9.596], [8.072, 7.486, 9.348], [9.747, 3.645, 5.302], [7.304, 3.575, 8.395], [9.928, 2.061, 5.682], [3.606, 6.159, 17.329], [0.304, 9.34, 11.898], [4.35, 5.27, 8.711], [6.373, 3.944, 7.102], [2.446, 8.612, 10.406], [0.784, 9.171, 7.47], [3.167, 4.187, 8.592], [2.334, 5.218, 11.819], [2.522, 3.696, 11.436], [6.188, 0.344, 5.572], [8.029, 0.079, 7.418], [1.421, 7.861, 8.155], [10.033, 2.526, 10.278], [2.064, 2.247, 7.343], [4.922, 0.519, 7.925], [6.149, 2.287, 11.731], [10.311, 8.581, 6.333], [8.949, 4.845, 6.084], [3.718, 6.763, 8.79], [2.33, 8.184, 13.096], [6.337, 6.554, 12.075], [8.482, 4.553, 8.923], [4.774, 1.071, 9.424], [1.906, 10.106, 6.787], [2.13, 1.106, 6.21], [8.995, 2.015, 12.967], [5.07, 1.144, 6.425], [5.334, 5.141, 7.442], [4.524, 10.347, 11.881], [5.322, 9.001, 12.364], [5.872, 2.057, 10.128], [7.822, 5.905, 9.457], [7.746, 10.481, 5.812], [3.649, 1.097, 5.626], [9.071, 6.394, 5.579], [5.214, 5.077, 10.056], [5.911, 3.849, 12.171], [9.815, 1.931, 7.311], [0.899, 1.515, 5.212], [5.075, 1.259, 12.475], [9.45, 4.824, 7.641], [9.256, 0.728, 8.25], [8.181, 7.773, 7.739], [7.981, 8.925, 5.372], [3.9, 5.843, 12.183], [7.62, 1.745, 12.12], [8.751, 1.072, 5.095], [1.938, 9.101, 11.859], [6.792, 8.205, 10.073], [0.947, 2.694, 9.557], [3.933, 3.661, 16.718], [7.1, 9.118, 22.476], [5.182, 7.435, 17.363], [8.85, 6.534, 21.377], [5.348, 1.282, 21.374], [3.606, 4.722, 18.738], [5.348, 6.531, 21.378], [9.484, 0.843, 13.966], [7.172, 5.133, 18.697], [8.821, 6.28, 19.235], [5.488, 2.374, 17.288], [5.699, 3.231, 15.274], [1.847, 10.413, 22.846], [9.984, 3.1, 16.084], [0.103, 5.125, 20.898], [0.16, 5.932, 17.257], [0.099, 9.12, 22.477], [1.848, 6.532, 21.382], [0.095, 10.374, 20.893], [1.842, 0.56, 19.166], [1.88, 3.732, 18.739], [3.597, 10.37, 20.89], [0.099, 3.868, 22.479], [7.1, 2.395, 21.087], [1.846, 2.719, 22.902], [1.818, 7.185, 15.444], [0.428, 1.314, 15.262], [4.122, 0.789, 16.937], [9.02, 3.73, 18.951], [8.85, 7.969, 22.904], [1.326, 2.646, 14.15], [5.348, 10.41, 22.847], [7.119, 10.307, 18.792], [0.1, 7.651, 21.087], [6.976, 6.557, 17.183], [5.37, 6.291, 19.214], [8.847, 10.411, 22.851], [3.7, 10.39, 18.707], [8.85, 1.283, 21.376], [3.599, 9.118, 22.475], [10.441, 10.203, 18.761], [1.848, 7.972, 22.905], [5.338, 1.1, 19.234], [8.963, 5.689, 14.708], [7.101, 10.368, 20.891], [3.598, 7.644, 21.089], [7.168, 1.12, 17.217], [8.585, 9.107, 18.424], [10.241, 0.823, 17.144], [3.312, 6.732, 14.271], [0.098, 2.402, 21.084], [8.832, 2.361, 17.535], [1.623, 10.214, 15.106], [7.1, 7.645, 21.088], [8.846, 5.16, 22.848], [1.769, 7.188, 17.459], [8.837, 1.064, 19.29], [4.497, 8.016, 15.39], [5.349, 2.718, 22.901], [3.595, 5.118, 20.895], [0.219, 4.818, 18.866], [5.41, 3.731, 18.816], [7.096, 5.119, 20.893], [3.598, 2.395, 21.087], [5.347, 5.16, 22.851], [3.597, 3.867, 22.478], [8.85, 2.719, 22.904], [1.846, 1.284, 21.373], [4.278, 5.1, 14.805], [5.349, 7.97, 22.902], [7.099, 3.866, 22.476], [1.848, 5.162, 22.858], [8.835, 3.413, 13.681], [1.895, 2.185, 12.391], [0.458, 8.552, 17.898], [7.333, 3.753, 17.079], [1.875, 6.271, 19.302], [9.893, 7.34, 13.178], [9.096, 7.437, 17.418], [0.064, 4.315, 14.419], [3.168, 8.782, 17.618], [9.317, 6.958, 14.504], [5.554, 9.089, 18.44], [1.642, 5.478, 13.255], [9.465, 7.942, 15.414], [3.383, 9.728, 15.833], [4.593, 4.017, 15.542], [0.706, 8.542, 14.554], [7.637, 4.207, 15.089]]}, "structure_after_r2SCAN": {"cell_angstrom": [10.5, 10.5, 28.0], "elements": "Si O Si Si Si O O O O Si O O Si O O O O O Si O O Si O O Si Si O Si O Si O O O O Si O O Si O Si O O O Si Si O Si Si Si O Si O O O Si O O O O O O O O Si O O O O O Si O O O Hf Hf Hf Hf Hf Hf O Hf O Hf O O O O O Hf Hf O O O O Hf O O O Hf O O O O O Hf O O O O Hf Hf Hf Hf O O O O O O O O Hf O Hf O O O Hf O O O O Hf O O O O Hf O Hf O O Hf O O Mg O O O O Mg Mg O B O O O Mg B Mg Mg", "tags": "11110110001110111110001100100110001001000111100100111100011001000011011112122121111121212221122221111212121121221211221111211221112211222222122211111111111111111", "positions_angstrom": [[9.487, 8.283, 11.899], [7.952, 8.743, 12.281], [6.554, 8.127, 11.696], [2.308, 7.296, 9.433], [8.864, 7.868, 6.254], [10.286, 2.086, 11.802], [1.782, 6.117, 10.458], [5.533, 2.681, 6.591], [7.373, 4.471, 5.951], [2.384, 2.802, 8.807], [2.852, 10.46, 12.13], [9.252, 3.928, 10.178], [5.356, 5.278, 11.622], [10.433, 10.126, 8.482], [4.745, 10.218, 10.299], [9.016, 1.383, 9.68], [9.346, 7.813, 10.32], [3.312, 1.739, 9.586], [8.053, 7.486, 9.344], [9.747, 3.645, 5.302], [7.304, 3.575, 8.395], [9.928, 2.061, 5.682], [3.702, 6.035, 17.232], [0.302, 9.315, 11.883], [4.35, 5.27, 8.711], [6.373, 3.944, 7.102], [2.443, 8.603, 10.393], [0.784, 9.171, 7.47], [3.167, 4.187, 8.592], [2.307, 5.196, 11.767], [2.515, 3.682, 11.359], [6.188, 0.344, 5.572], [8.029, 0.079, 7.418], [1.421, 7.861, 8.155], [10.028, 2.524, 10.262], [2.064, 2.247, 7.343], [4.922, 0.519, 7.925], [6.139, 2.265, 11.73], [10.311, 8.581, 6.333], [8.949, 4.845, 6.084], [3.718, 6.763, 8.79], [2.343, 8.111, 13.049], [6.318, 6.537, 12.058], [8.48, 4.556, 8.924], [4.76, 1.058, 9.427], [1.906, 10.106, 6.787], [2.13, 1.106, 6.21], [8.999, 1.974, 12.933], [5.07, 1.144, 6.425], [5.334, 5.141, 7.442], [4.506, 10.324, 11.878], [5.303, 8.978, 12.354], [5.856, 2.044, 10.124], [7.814, 5.904, 9.451], [7.746, 10.481, 5.812], [3.649, 1.097, 5.626], [9.071, 6.394, 5.579], [5.225, 5.057, 10.04], [5.897, 3.829, 12.156], [9.815, 1.931, 7.311], [0.899, 1.515, 5.212], [5.059, 1.239, 12.462], [9.45, 4.824, 7.641], [9.256, 0.728, 8.25], [8.181, 7.773, 7.739], [7.981, 8.925, 5.372], [3.878, 5.82, 12.128], [7.611, 1.713, 12.099], [8.751, 1.072, 5.095], [1.935, 9.069, 11.853], [6.765, 8.194, 10.062], [0.93, 2.684, 9.524], [4.0, 3.527, 16.636], [7.214, 8.969, 22.384], [5.276, 7.315, 17.287], [8.964, 6.385, 21.286], [5.461, 1.133, 21.283], [3.689, 4.593, 18.645], [5.461, 6.382, 21.287], [9.502, 0.795, 13.916], [7.258, 5.016, 18.612], [8.917, 6.154, 19.137], [5.572, 2.253, 17.207], [5.768, 3.135, 15.179], [1.96, 10.264, 22.754], [10.019, 3.022, 16.009], [0.216, 4.976, 20.806], [0.26, 5.814, 17.166], [0.213, 8.972, 22.385], [1.961, 6.383, 21.29], [0.209, 10.226, 20.801], [1.958, 0.442, 19.073], [1.971, 3.597, 18.639], [3.71, 10.221, 20.799], [0.212, 3.72, 22.387], [7.213, 2.246, 20.995], [1.96, 2.57, 22.811], [1.879, 7.101, 15.383], [0.486, 1.248, 15.189], [4.22, 0.659, 16.84], [9.12, 3.607, 18.867], [8.963, 7.821, 22.812], [1.372, 2.598, 14.1], [5.461, 10.262, 22.756], [7.228, 10.181, 18.701], [0.213, 7.502, 20.995], [7.057, 6.424, 17.08], [5.466, 6.168, 19.116], [8.96, 10.262, 22.76], [3.814, 10.265, 18.617], [8.963, 1.134, 21.285], [3.712, 8.969, 22.384], [10.557, 10.107, 18.675], [1.962, 7.823, 22.814], [5.447, 0.976, 19.132], [8.994, 5.64, 14.674], [7.214, 10.219, 20.8], [3.711, 7.496, 20.998], [7.258, 0.998, 17.122], [8.699, 8.995, 18.339], [10.35, 0.745, 17.069], [3.368, 6.645, 14.221], [0.212, 2.254, 20.992], [8.902, 2.243, 17.463], [1.671, 10.137, 15.03], [7.213, 7.496, 20.996], [8.959, 5.012, 22.757], [1.867, 7.072, 17.392], [8.933, 0.942, 19.196], [4.567, 7.9, 15.295], [5.462, 2.57, 22.809], [3.708, 4.969, 20.804], [0.319, 4.685, 18.772], [5.486, 3.603, 18.738], [7.21, 4.97, 20.801], [3.711, 2.247, 20.996], [5.46, 5.011, 22.759], [3.711, 3.718, 22.387], [8.964, 2.57, 22.813], [1.959, 1.135, 21.282], [4.276, 4.958, 14.699], [5.462, 7.821, 22.81], [7.212, 3.718, 22.385], [1.962, 5.013, 22.766], [8.866, 3.382, 13.624], [1.921, 2.173, 12.341], [0.578, 8.455, 17.819], [7.396, 3.632, 17.014], [1.979, 6.128, 19.208], [9.872, 7.301, 13.129], [9.21, 7.317, 17.369], [0.107, 4.273, 14.395], [3.278, 8.654, 17.539], [9.34, 6.908, 14.469], [5.664, 8.964, 18.354], [1.605, 5.416, 13.194], [9.523, 7.88, 15.382], [3.448, 9.625, 15.746], [4.643, 3.891, 15.45], [0.752, 8.457, 14.528], [7.702, 4.142, 15.061]]}, "run_times": ["melt and quench of 2 cells with the learned potential PET-MAD, 64 runs (161 atoms): 2,740 to 5,607 s each on 4 vCPUs (AMD EPYC, Intel Xeon).", "r²SCAN relaxation, 128 runs (161 atoms): 110 to 922 s each on 16 vCPUs (AMD EPYC, Intel Xeon).", "HSE06 single point, 4 runs (161 atoms): 529 to 701 s each on 16 vCPUs (AMD EPYC, Intel Xeon)."]}